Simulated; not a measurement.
{"formula": "MgZr8", "space_group": "I4/mmm", "property": "Bader charges", "method": {"name": "r²SCAN, with Bader's analysis of the density", "program": "our DFT code", "known_error": "In our tests on over 100 crystals, our DFT code's and VASP's mean charges of an element differed by 0.01 e in the median, and by about 0.3 e at most, in perchlorates, where our DFT code's match a calculation with all the electrons."}, "notes": ["Sites are numbered by element in the order of the structure's list, and are given only where an element's atoms differ by 0.05 e or more.", "A Bader charge is not an oxidation state: in a salt it's usually smaller, and in an alloy it also counts how the atoms share the space.", "Our own script averages the atoms' charges, and gives any maximum of the density on a bond between two like atoms of a non-metal or metalloid to those atoms.", "Electrons between the atoms, as in an electride, count as an atom's unless the density has a maximum there."], "structure": {"cell": {"a": 9.779, "c": 4.36}, "sites": [["Mg", "2a", 0, 0, 0], ["Zr", "8h", 0.3305, 0.3305, 0], ["Zr", "8i", 0.3352, 0, 0]], "relaxed_in": "r²SCAN", "starting_structure": "a calculated one from the Alexandria database"}, "values": {"mean_charges_e": {"Mg": 1.35, "Zr": -0.16}, "charges_of_unlike_sites_e": {"Zr1": -0.41, "Zr2": 0.1}, "mean_basin_volumes_Å3": {"Mg": 7.5, "Zr": 25.0}, "electrons_outside_the_atoms_per_formula_unit": 0.1}, "ground_state": {"method": "r²SCAN", "program": "our DFT code", "energy_above_hull_meV_per_atom": 58, "magnetic_order": "none"}, "notes_on_the_results": {"notes": ["The density has maxima away from the nuclei, whose 0.10 electrons per formula unit belong to no atom."]}, "run_times": {"this_property": ["Our DFT code, r²SCAN single point with Bader charges (9 atoms, 648 k-points): 54 s on 4 vCPUs (AMD EPYC)."]}}